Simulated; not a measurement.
{"formula": "YAsS", "space_group": "Pnma", "property": "surface energy and work function", "of": {"face": "(1 0 0)", "termination": "S, with Y at 0.70 Å beneath it as cut"}, "method": {"name": "r²SCAN on a slab", "program": "dft", "known_error": "In our r²SCAN tests, work functions were 0.2 eV too low on average and up to 0.7 (37 faces of 16 crystals), and five elements' mean surface energies within 21% of measurement; compounds' are untested."}, "notes": ["The surface stress is rough: in our test on one face of a metal, it went from 0.8 to 1.9 N/m with the mesh and the thickness.", "The cut breaks 13.6 Y–S (2.85 Å) bonds per nm², for the two new faces together.", "The slab is bare and stoichiometric. A learned potential (PET-OMat) chose its cut and starting positions, from which r²SCAN relaxed it. A reconstruction may have been missed, and no other thickness was tried."], "caution": "Some of these results are doubtful; see the notes after them.", "structure": {"cell": {"a": 17.017, "b": 3.816, "c": 3.847}, "sites": [["Y", "4c", 0.1457, 0.25, 0.2354], ["As", "4c", 0.0013, 0.25, 0.7179], ["S", "4c", 0.313, 0.25, 0.2379]], "relaxed_in": "r²SCAN", "starting_structure": "a calculated one from the Open Quantum Materials Database", "slab": {"atoms": 12, "thickness_A": 17.0, "surface_cell": {"a": 3.82, "b": 3.85, "gamma": 90.0}}}, "values": {"surface_energy_J_per_m2": 0.57, "work_function_eV": null, "tensile_surface_stress_averaged_over_directions_N_per_m": 2.7, "outer_atoms_move_out_from_slab_middle_A": {"S": 0.08}}, "ground_state": {"method": "r²SCAN", "program": "dft", "energy_above_hull_meV_per_atom": 0, "magnetic_order": "none"}, "notes_on_the_results": {"notes": ["The crystal has next to no gap, but the slab has one of 0.26 eV, and its Fermi level is taken at the middle of that. So its levels are unreliable, and aren't given as values.", "The remaining notes are on the crystal's structure and ground state.", "The ground state's bands, in r²SCAN, touch or overlap only slightly, and that functional can close a real gap."]}, "run_times": {"this_property": ["The learned potential PET-OMat, first guess at the structure, which DFT may not use (12 atoms): 15 s on 4 vCPUs (AMD EPYC).", "The learned potential PET-OMat, screening and relaxations of candidate slabs, 3 runs (at most 128 atoms): from 59 s (1 face) to 3.2 min (12 faces) on 16 vCPUs, summing to 5.2 min.", "r²SCAN relaxation in a fixed cell, 3 runs (cell with vacuum, 6 steps): from 21 s (12 atoms, 100 k-points) to 55 s (36 atoms, 30 k-points) on 16 vCPUs (AMD EPYC), summing to 2.1 min.", "r²SCAN single point, 6 runs: from 20 s (12 atoms, 900 k-points) to 60 s (36 atoms, 60 k-points, cell with vacuum) on 16 vCPUs, summing to 3.6 min.", "r²SCAN single point with band energies, 3 runs (cell with vacuum): from 31 s (12 atoms, 225 k-points, bands at 39 k-points) to 74 s (36 atoms, 60 k-points, bands at 21 k-points) on 16 vCPUs (AMD EPYC), summing to 2.9 min.", "Together these used 3.7 vCPU-hours.", "These runs were for 3 cuts of its faces together."]}}